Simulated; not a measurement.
{"formula": "Hf2Pd2GaSb", "space_group": "I-42d", "property": "large polarons", "method": {"name": "r²SCAN, by Fröhlich's model and Feynman's solution of it, from the band masses, the Born charges and the vibrations at Γ", "program": "dft", "known_error": "In our tests on six simple semiconductors and halides, the electrons' coupling lay within 20% of the value that follows from measurements in five (listed by Devreese, arXiv:cond-mat/0004497) and was half of it in CuCl (whose measured phonon we took from memory), and holes, edges of d or f bands and compounds of Pb, Bi or Po weren't tested."}, "notes": ["Spin–orbit coupling is left out. Where an edge is made of the levels of Hf or Sb, other than s levels, it can change that carrier's mass severalfold, and the other values change with the mass.", "Masses are in electron masses, at the polar phonons' energy from each band edge, and α is the Fröhlich coupling. The model leaves out short-range forces, which can trap a carrier whatever its α.", "Here k is in the reciprocal vectors of the cell that is given.", "The remaining notes are on the crystal's structure and ground state.", "In an intermetallic compound, boride, carbide or silicide of a transition metal, the gap in r²SCAN can be too wide as well as too narrow."], "caution": "Some of these results are doubtful; see the notes after them.", "structure": {"cell": {"a": 6.235, "c": 12.431}, "sites": [["Hf", "8c", 0, 0, 0.2435], ["Pd", "8d", 0.2469, 0.25, 0.125], ["Ga", "4a", 0, 0, 0], ["Sb", "4b", 0, 0, 0.5]], "relaxed_in": "r²SCAN", "starting_structure": "a calculated one from the Open Quantum Materials Database"}, "values": {"electron_frohlich_coupling": 0.186, "electron_polaron_binding_meV": 4.6, "electron_polaron_mass_m_e": 0.58, "hole_frohlich_coupling": 0.225, "hole_polaron_binding_meV": 5.5, "hole_polaron_mass_m_e": 0.7, "mean_longitudinal_polar_phonon_meV": 25}, "ground_state": {"method": "r²SCAN", "program": "dft", "energy_above_hull_meV_per_atom": 0, "magnetic_order": "none"}, "notes_on_the_results": {"notes": ["ε∞ is 18.00 and ε₀ is 21.9, and 1/ε∞ − 1/ε₀, as a mean over directions, is 0.00999. The longitudinal polar modes that screen most lie between 20 and 27 meV.", "Electrons, at Γ: the conductivity mass is 0.56, and α uses ⟨√m⟩² = 0.62. Summed over the polar modes, α is 0.19, and with a mean phonon of 24 meV the length √(ħ/2mω) is 15.9 Å. The polaron is bound by 4.6 meV, and its mass is 0.58. With the band's anisotropy, the coupling adds to the polaron's mass, to first order, as α = 0.21 would in a round band. By direction and band, the masses run from about 0.41 to 1.8 or more, so one mass stands for them only roughly. Another valley at a point near k = (0.1, 0.01, 1), 0.08 eV further from the gap, is left out.", "Holes, at Γ: the conductivity mass is 0.67, and α uses ⟨√m⟩² = 0.91, over 3 bands. Summed over the polar modes, α is 0.22, and with a mean phonon of 25 meV the length √(ħ/2mω) is 13.1 Å. The polaron is bound by 5.5 meV, and its mass is 0.70. By direction and band, the masses run from about 0.21 to 6.8 or more, so one mass stands for them only roughly.", "Each band within 0.12 eV of an edge is calculated out to 0.4 Å⁻¹ from it, and interpolated smoothly between the calculated directions. The conductivity mass is from the carriers' mean squared speed in those bands, by Boltzmann's weights. Their kT is set to two fifths of the phonons' energy, so that a parabolic band's current would be carried at that energy.", "For the coupling and the range of masses, a band is taken as a parabola in each direction, which understates α and the polaron's mass where it flattens further out. Where it doesn't reach the phonons' energy, the parabola is fitted where it comes nearest to that, and is rough. In the coupling, a split-off band counts by its Boltzmann factor at 300 K, or is left out if it's over 0.04 eV away and flat in some direction. A polaron's mass is the conductivity mass times the factor that Feynman's whole solution gives for the ellipsoid that best fits its band.", "With so narrow a calculated gap, ε∞ and a light band's mass can be far off, and the polarons' values with them."]}, "run_times": {"this_property": ["r²SCAN DFPT Γ-point phonons, permittivity and Born charges with their ground state (12 atoms, 147 k-points, 9×9×9 k-mesh for the density and further k-points of its own for the field's response): 4.3 min on 16 vCPUs (Intel Xeon).", "r²SCAN single point with band energies, 4 runs (12 atoms, 5×5×5 k-mesh): from 35 s (bands at 3 k-points) to 77 s (bands at 49 k-points) on 4 vCPUs (Intel Xeon), summing to 3.2 min.", "r²SCAN single point with band energies (12 atoms, 5×5×5 k-mesh, bands at 169 k-points): 89 s on 4 vCPUs (Intel Xeon).", "Together these used 88 vCPU-minutes."]}}